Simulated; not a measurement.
{"formula": "ScAlF6", "space_group": "R-3", "property": "band gap", "method": {"name": "HSE06, without phonons or spin–orbit coupling, but for the values that name the coupling", "program": "dft"}, "values": {"band_gap_eV": 9.41, "gap_type": "direct", "valence_top_at": "Γ", "conduction_bottom_at": "Γ", "least_direct_gap_eV": 9.41, "band_gap_with_spin_orbit_eV": 9.39}, "structure": {"cell": {"a": 5.223, "c": 13.234}, "sites": [["Sc", "3a", 0, 0, 0], ["Al", "3b", 0, 0, 0.5], ["F", "18f", 0.0195, 0.4344, 0.2454]], "relaxed_in": "r²SCAN", "starting_structure": "a calculated one from the Alexandria database"}, "ground_state": {"method": "r²SCAN", "program": "dft", "energy_above_hull_meV_per_atom": 0, "band_gap_eV": 7.52, "magnetic_order": "none"}, "notes_on_the_results": {"notes": ["The gap with spin–orbit coupling is HSE06's, less the 0.02 eV that the coupling takes from the gap in r²SCAN on this structure."], "on_the_method": {"known_error": "In our tests on 19 halides to which it gave over 6 eV, HSE06 was 2 eV narrower than the measured gap on average."}}, "run_times": {"this_property": ["HSE06 single point (8 atoms, 4×4×4 k-mesh): 5 s on 16 vCPUs (AMD EPYC).", "r²SCAN+SOC single point with band energies (8 atoms, 98 k-points, with a search for the band edges over many further k-points): 7 s on 16 vCPUs (AMD EPYC).", "Together these used 3.2 vCPU-minutes.", "Of these, the runs added for a study of the band edges with spin–orbit coupling (methods run: r²SCAN+SOC) used 1.9 vCPU-minutes.", "A calculation may also rest on runs that weren't added for it."]}}